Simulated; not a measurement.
{"formula": "YAgSnTe3", "space_group": "Cmcm", "property": "effective masses", "method": {"name": "r²SCAN+rVV10 without spin–orbit coupling or phonons, as the bare bands' conductivity masses, averaged over each edge's carriers at 300 K", "program": "The DFT code and BoltzTraP2 26.3.1", "known_error": "In our tests against HSE06 with spin–orbit coupling, r²SCAN's mean masses were 8% off for the electrons of 12 semiconductors and 13% off for the holes of nine, which were mostly too light."}, "notes": ["A carrier's mass is the harmonic mean over directions.", "The distance to the next band is the least at one k-point, among the states within 0.1 eV of the edge.", "Spin–orbit coupling on its heavy atoms can change the masses markedly.", "Coordinates of k are in the reciprocal axes of the conventional cell.", "The remaining notes are on the crystal's structure and ground state.", "r²SCAN+rVV10 puts Cu's and Ag's filled d levels too high, so such a compound's gap is typically 0.6 to 1.1 eV too narrow, and can close."], "values": {"electron_mass_mₑ": 0.34, "electron_masses_by_direction_mₑ": {"along b": 0.29, "along a": 0.35, "along c": 0.38}, "electron_density_of_states_mass_mₑ": 0.78, "effective_density_of_conduction_states_at_300_K_per_cm3": 1.7e+19, "conduction_bottom_at": "zone-boundary point k = (0.5, 0.5, 0)", "distance_to_the_next_conduction_band_eV": 0.61, "hole_mass_mₑ": 0.43, "hole_masses_by_direction_mₑ": {"along a": 0.24, "along b": 0.57, "along c": 0.99}, "hole_density_of_states_mass_mₑ": 1.1, "effective_density_of_valence_states_at_300_K_per_cm3": 2.9e+19, "valence_top_at": "near k = (0.14, 0, 0.01)", "distance_to_the_next_valence_band_eV": 0.08}, "structure": {"cell": {"a": 4.31, "b": 14.525, "c": 11.168}, "sites": [["Ag", "4c", 0, 0.4746, 0.25], ["Y", "4a", 0, 0, 0], ["Sn", "4c", 0, 0.7681, 0.25], ["Te", "4c", 0, 0.098, 0.25], ["Te", "8f", 0, 0.3532, 0.0584]], "relaxed_in": "r²SCAN+rVV10", "starting_structure": "a calculated one from the Open Quantum Materials Database"}, "ground_state": {"method": "r²SCAN+rVV10", "program": "dft", "energy_above_hull_meV_per_atom": 54, "magnetic_order": "none"}, "run_times": {"this_property": ["r²SCAN+rVV10 single point with band energies, 6 runs (12 atoms, 80 k-points): from 17 s (bands at 42 k-points) to 48 s (bands at 320 k-points) on 16 vCPUs (Intel Xeon), summing to 3.1 min.", "r²SCAN+rVV10 single point with band energies (12 atoms, 80 k-points, bands at 1 k-point): 32 s on 4 vCPUs (Intel Xeon).", "BoltzTraP2, band interpolation and Boltzmann transport (12 atoms, 5 bands, 746 irreducible k-points): 16 s on 4 vCPUs (AMD EPYC).", "Together these used 54 vCPU-minutes."]}}